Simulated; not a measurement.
{"series": "Ions by the loss of H from MoH₃₋ₙFₙ, in the gas", "what_changes": "the number of H ligands that F replaces, n", "about": "These values are gathered from the members' own records, and the series may have further members that aren't given here. A pair of members is compared in the methods that have both. The methods disagree on it if two put it in opposite orders, each by more than any stated margin, and it's otherwise too close to tell if one is within that margin. Signs are counted likewise. A percentage is null where the mean size is within the margin. Agreement between methods doesn't show that they're right.", "quantities": [{"quantity": "the threshold at 0 K of dissociative attachment, with the electron on what is lost, in eV", "methods_and_checks": ["A threshold is the least energy that an electron has to bring for the parts at rest, with no barrier or resonance calculated, and a negative one means that the step gives out energy. Single points in PySCF, in a triple-zeta basis with diffuse functions (quadruple zeta for CCSD(T)), on ωB97X-D3(BJ) structures, with a shared spin–orbit shift and, unless the value is vertical, zero-point energy. A member may never have been made. Each ion has the lowest form that any start reached. Other isomers weren't searched for, and may lie lower. Thresholds of attachment aren't checked against measurements."], "members": [{"member": "e⁻ + MoH3 → MoH2 + H⁻", "ωB97M-V": 1.69, "PBE0-D3(BJ)": 1.75, "r²SCAN-D4": 1.76, "B2GP-PLYP-D3(BJ)": 1.86, "CCSD(T)": 1.69}, {"member": "e⁻ + MoH2F → MoHF + H⁻", "ωB97M-V": 1.82, "PBE0-D3(BJ)": 1.89, "r²SCAN-D4": 1.89, "B2GP-PLYP-D3(BJ)": 2.0, "CCSD(T)": 1.84}, {"member": "e⁻ + MoHF2 → MoF2 + H⁻", "ωB97M-V": 1.94, "PBE0-D3(BJ)": 2.01, "r²SCAN-D4": 1.97, "B2GP-PLYP-D3(BJ)": 2.11, "CCSD(T)": 1.95}], "agreement": {"margin": 0.05, "all methods": {"on_each_member's_sign": {"agree": 3, "disagree": 0}, "on_each_pair's_order": {"agree": 3, "disagree": 0}}, "PBE0-D3(BJ) against ωB97M-V": {"on_each_member's_sign": {"agree": 3, "disagree": 0}, "on_each_pair's_order": {"agree": 3, "disagree": 0}, "mean_difference": 0.0667, "mean_absolute_difference_as_percent_of_the_mean_size": 3.7, "mean_absolute_difference_in_changes_between_members_as_percent_of_their_mean_size": 4.0}, "r²SCAN-D4 against ωB97M-V": {"on_each_member's_sign": {"agree": 3, "disagree": 0}, "on_each_pair's_order": {"agree": 3, "disagree": 0}, "mean_difference": 0.0567, "mean_absolute_difference_as_percent_of_the_mean_size": 3.1, "mean_absolute_difference_in_changes_between_members_as_percent_of_their_mean_size": 16.0}, "B2GP-PLYP-D3(BJ) against ωB97M-V": {"on_each_member's_sign": {"agree": 3, "disagree": 0}, "on_each_pair's_order": {"agree": 3, "disagree": 0}, "mean_difference": 0.173, "mean_absolute_difference_as_percent_of_the_mean_size": 9.5, "mean_absolute_difference_in_changes_between_members_as_percent_of_their_mean_size": 4.0}, "CCSD(T) against ωB97M-V": {"on_each_member's_sign": {"agree": 3, "disagree": 0}, "on_each_pair's_order": {"agree": 3, "disagree": 0}, "mean_difference": 0.01, "mean_absolute_difference_as_percent_of_the_mean_size": 0.6, "mean_absolute_difference_in_changes_between_members_as_percent_of_their_mean_size": 8.0}}}, {"quantity": "the threshold at 0 K of dissociative ionisation, in eV", "methods_and_checks": ["A threshold is the least energy that an electron has to bring for the parts at rest, with no barrier or resonance calculated, and a negative one means that the step gives out energy. Single points in PySCF, in a triple-zeta basis with diffuse functions (quadruple zeta for CCSD(T)), on ωB97X-D3(BJ) structures, with a shared spin–orbit shift and, unless the value is vertical, zero-point energy. A member may never have been made. Each ion has the lowest form that any start reached. Other isomers weren't searched for, and may lie lower. The check that follows covers only the members that are marked as within it. On 16 measured thresholds of dissociative ionisation (of halomethanes, three hydrides and three carbonyls), ωB97M-V is off by a mean of 0.25 eV (2.1%), which passes the limit of 3% that was set beforehand, as do its trends."], "members": [{"member": "e⁻ + MoH3 → MoH2⁺ (rearranged) + H + 2 e⁻", "note": "MoH2⁺ has 1 new H–H contact at a bonding distance (0.77 Å). So this value isn't comparable with an intact ion's.", "ωB97M-V": 9.45, "PBE0-D3(BJ)": 9.45, "r²SCAN-D4": 9.76, "B2GP-PLYP-D3(BJ)": 9.33, "CCSD(T)": 9.43}, {"member": "e⁻ + MoH2F → MoHF⁺ + H + 2 e⁻", "ωB97M-V": 11.03, "PBE0-D3(BJ)": 11.05, "r²SCAN-D4": 11.27, "B2GP-PLYP-D3(BJ)": 11.02, "CCSD(T)": 11.15}, {"member": "e⁻ + MoHF2 → MoF2⁺ + H + 2 e⁻", "ωB97M-V": 11.38, "PBE0-D3(BJ)": 11.37, "r²SCAN-D4": 11.54, "B2GP-PLYP-D3(BJ)": 11.36, "CCSD(T)": 11.52}], "agreement": {"margin": 0.05, "all methods": {"on_each_member's_sign": {"agree": 3, "disagree": 0}, "on_each_pair's_order": {"agree": 3, "disagree": 0}}, "PBE0-D3(BJ) against ωB97M-V": {"on_each_member's_sign": {"agree": 3, "disagree": 0}, "on_each_pair's_order": {"agree": 3, "disagree": 0}, "mean_difference": 0.00333, "mean_absolute_difference_as_percent_of_the_mean_size": 0.1, "mean_absolute_difference_in_changes_between_members_as_percent_of_their_mean_size": 1.6}, "r²SCAN-D4 against ωB97M-V": {"on_each_member's_sign": {"agree": 3, "disagree": 0}, "on_each_pair's_order": {"agree": 3, "disagree": 0}, "mean_difference": 0.237, "mean_absolute_difference_as_percent_of_the_mean_size": 2.2, "mean_absolute_difference_in_changes_between_members_as_percent_of_their_mean_size": 7.8}, "B2GP-PLYP-D3(BJ) against ωB97M-V": {"on_each_member's_sign": {"agree": 3, "disagree": 0}, "on_each_pair's_order": {"agree": 3, "disagree": 0}, "mean_difference": -0.05, "mean_absolute_difference_as_percent_of_the_mean_size": 0.5, "mean_absolute_difference_in_changes_between_members_as_percent_of_their_mean_size": 5.7}, "CCSD(T) against ωB97M-V": {"on_each_member's_sign": {"agree": 3, "disagree": 0}, "on_each_pair's_order": {"agree": 3, "disagree": 0}, "mean_difference": 0.08, "mean_absolute_difference_as_percent_of_the_mean_size": 0.9, "mean_absolute_difference_in_changes_between_members_as_percent_of_their_mean_size": 8.3}}}, {"quantity": "the threshold at 0 K of dissociative attachment, with the electron on what remains, in eV", "methods_and_checks": ["A threshold is the least energy that an electron has to bring for the parts at rest, with no barrier or resonance calculated, and a negative one means that the step gives out energy. Single points in PySCF, in a triple-zeta basis with diffuse functions (quadruple zeta for CCSD(T)), on ωB97X-D3(BJ) structures, with a shared spin–orbit shift and, unless the value is vertical, zero-point energy. A member may never have been made. Each ion has the lowest form that any start reached. Other isomers weren't searched for, and may lie lower. Thresholds of attachment aren't checked against measurements."], "members": [{"member": "e⁻ + MoH3 → MoH2⁻ + H", "ωB97M-V": 1.44, "PBE0-D3(BJ)": 1.34, "r²SCAN-D4": 1.47, "B2GP-PLYP-D3(BJ)": 1.44, "CCSD(T)": 1.34}, {"member": "e⁻ + MoH2F → MoHF⁻ + H", "ωB97M-V": 1.37, "PBE0-D3(BJ)": 1.21, "r²SCAN-D4": 1.34, "B2GP-PLYP-D3(BJ)": 1.28, "CCSD(T)": 1.22}, {"member": "e⁻ + MoHF2 → MoF2⁻ + H", "note": "The quartet of MoF2⁻ lies too close to its sextet to be sure of its spin.", "ωB97M-V": 1.42, "PBE0-D3(BJ)": 1.21, "r²SCAN-D4": 1.31, "B2GP-PLYP-D3(BJ)": 1.25, "CCSD(T)": 1.25}], "agreement": {"margin": 0.05, "all methods": {"on_each_member's_sign": {"agree": 3, "disagree": 0}, "on_each_pair's_order": {"agree": 1, "disagree": 0, "too_close_to_tell": 2}}, "PBE0-D3(BJ) against ωB97M-V": {"on_each_member's_sign": {"agree": 3, "disagree": 0}, "on_each_pair's_order": {"agree": 1, "disagree": 0, "too_close_to_tell": 2}, "mean_difference": -0.157, "mean_absolute_difference_as_percent_of_the_mean_size": 11.1, "mean_absolute_difference_in_changes_between_members_as_percent_of_their_mean_size": null}, "r²SCAN-D4 against ωB97M-V": {"on_each_member's_sign": {"agree": 3, "disagree": 0}, "on_each_pair's_order": {"agree": 1, "disagree": 0, "too_close_to_tell": 2}, "mean_difference": -0.0367, "mean_absolute_difference_as_percent_of_the_mean_size": 4.0, "mean_absolute_difference_in_changes_between_members_as_percent_of_their_mean_size": null}, "B2GP-PLYP-D3(BJ) against ωB97M-V": {"on_each_member's_sign": {"agree": 3, "disagree": 0}, "on_each_pair's_order": {"agree": 1, "disagree": 0, "too_close_to_tell": 2}, "mean_difference": -0.0867, "mean_absolute_difference_as_percent_of_the_mean_size": 6.1, "mean_absolute_difference_in_changes_between_members_as_percent_of_their_mean_size": null}, "CCSD(T) against ωB97M-V": {"on_each_member's_sign": {"agree": 3, "disagree": 0}, "on_each_pair's_order": {"agree": 1, "disagree": 0, "too_close_to_tell": 2}, "mean_difference": -0.14, "mean_absolute_difference_as_percent_of_the_mean_size": 9.9, "mean_absolute_difference_in_changes_between_members_as_percent_of_their_mean_size": null}}}]}